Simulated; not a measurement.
{"formula": "HoFeTeO6", "space_group": "P-31c", "property": "magnetic ground state among collinear orders", "method": {"name": "r²SCAN+U (U = 2.5 eV on Fe)", "program": "our DFT code", "known_error": "On oxides and halides with a U in our tests, it told rightly whether a magnet has a net moment or is an antiferromagnet in 158 of 184, missed measured ordered moments by 0.3 μB on average, and gave an order to 10 of 11 that really have none. Its competing phases and elements may have used any of our builds. Put on one zero, their energies agreed within 0.13 meV per atom in nine of ten, but about one magnetic run in fifty ended in another state."}, "notes": ["The moments are spins alone, and a site's is that within a sphere whose radius is about 0.4 of its atom's shortest bond.", "The values with spin–orbit coupling rest on a further run, with no atom moved and the spins started along c. All the others leave it out. That run, and the one without it on the same k-points, are VASP's in r²SCAN+U, since our DFT code can't add it with our PAW files that hold 4f electrons in the core. VASP's hold them there too.", "Ho is calculated as trivalent, with its 4f electrons held in the core, so their moment and levels are left out. Its PAW file is pslibrary's, regenerated with an added f projector that was set by agreement with VASP.", "In our tests on oxides, the gap in r²SCAN with a U missed measured ones by 0.5 eV on average, and was about as often too wide as too narrow.", "The ground state's values with spin–orbit coupling are our DFT code's without it, plus the changes that VASP finds in r²SCAN+U, since our DFT code can't add it with our PAW files that hold 4f electrons in the core."], "caution": "Some of these results are doubtful; see the notes after them.", "structure": {"cell": {"a": 5.156, "c": 9.635}, "sites": [["Ho", "2b", 0, 0, 0], ["Fe", "2c", "1/3", "2/3", 0.25], ["Te", "2d", "2/3", "1/3", 0.25], ["O", "12i", 0.0147, 0.3665, 0.6386]], "relaxed_in": "r²SCAN+U (U = 2.5 eV on Fe)", "starting_structure": "a guess, made by putting other elements into another crystal's structure, and relaxing or resizing it with learned potentials"}, "values": {"magnetic_order_without_4f_moments": "antiferromagnetic", "kind_of_order_is_decided_in_this_method": true, "net_moment_without_4f_moments_μB_per_formula_unit": 0.0, "site_moments_without_4f_moments_μB": {"Fe": [4.02, -4.02], "O": [0.09, -0.09]}, "with_spin_orbit": {"sizes_of_spin_moments_without_4f_moments_μB": {"Fe": 4.06}}, "without_it_on_the_same_k_points": {"sizes_of_spin_moments_without_4f_moments_μB": {"Fe": 4.06}}, "list_of_orders": [{"order": "the ground state's order (spins opposed in 2/3 of the Fe–Fe pairs at 5.16 Å and 1/3 at 5.66 Å)", "energy_meV_per_magnetic_atom": -1.4}, {"order": "spins opposed in none of the Fe–Fe pairs at 5.16 Å and all at 5.66 Å", "energy_meV_per_magnetic_atom": -0.9}, {"order": "spins opposed in 2/3 of the Fe–Fe pairs at 5.16 Å and half at 5.66 Å", "energy_meV_per_magnetic_atom": -0.9}, {"order": "spins opposed in none of the Fe–Fe pairs at 5.16 Å and half at 5.66 Å", "energy_meV_per_magnetic_atom": -0.5}, {"order": "parallel spins", "energy_meV_per_magnetic_atom": 0}]}, "ground_state": {"method": "r²SCAN+U", "program": "our DFT code", "energy_above_hull_meV_per_atom": 3}, "notes_on_the_results": {"notes": ["By their coarse meshes of k-points, the list's energies can be several meV off.", "Spins are opposed in 2/3 of the Fe–Fe pairs at 5.16 Å and in 1/3 at 5.66 Å. The spins form (100) layers 1.5 to 3.0 Å apart, two up and two down.", "This is the lowest state found from seven collinear starts. The list's distances and energies, per Fe, are from rougher runs with fewer k-points, on the structure relaxed from parallel spins. With the full k-points, and relaxed only where that promised a gain, this state lies 1.4 meV per Fe below parallel spins. Relaxing this order promised next to no gain, so its structure is the one to which the parallel start relaxed. The list leaves out further states, from −0.3 up."]}}